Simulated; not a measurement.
{"formula": "K4RhSbCl12", "space_group": "P4/mmm", "property": "electric field gradients and quadrupole couplings", "method": {"name": "r²SCAN+rVV10", "program": "dft", "known_error": "In our tests on 74 crystals, 83 quadrupole couplings of various elements lay typically 10% from the measured ones, and within 25% four times in five, though small ones can be far off."}, "notes": ["The gradients are for atoms at rest. Vzz is the tensor's principal value of largest size. A coupling is the size of eQVzz/h, for the isotope's tabulated quadrupole moment Q (Stone, IAEA, INDC(NDS)-0833, 2021). A site's number counts its element's sites in the structure's order.", "Spin–orbit coupling is left out, which can move the gradients at and beside Sb. In our tests it moved some heavy elements' by next to nothing, and Bi's in Bi₂Se₃ by over half."], "caution": "The crystal's structure or ground state is in some doubt; see the notes after the results.", "values": {"sites": {"K": {"Vzz_1e21_V_per_m2": -0.65, "asymmetry": 0.01, "isotope": "39K", "quadrupole_coupling_size_MHz": 0.955, "highest_NQR_line_MHz": 0.477}, "Rh": {"Vzz_1e21_V_per_m2": 0.28, "asymmetry": 0.0}, "Sb": {"Vzz_1e21_V_per_m2": 1.25, "asymmetry": 0.0, "isotope": "121Sb", "quadrupole_coupling_size_MHz": 16.5, "highest_NQR_line_MHz": 4.94}, "Cl1": {"Vzz_1e21_V_per_m2": 17.8, "asymmetry": 0.0, "Vzz_axis": "along c (towards a neighbouring Rh)", "isotope": "35Cl", "quadrupole_coupling_size_MHz": 35.2, "highest_NQR_line_MHz": 17.6}, "Cl2": {"Vzz_1e21_V_per_m2": 22.7, "asymmetry": 0.0, "Vzz_axis": "along c (towards a neighbouring Sb)", "isotope": "35Cl", "quadrupole_coupling_size_MHz": 44.9, "highest_NQR_line_MHz": 22.5}, "Cl3": {"Vzz_1e21_V_per_m2": 17.3, "asymmetry": 0.01, "Vzz_axis": "at right angles to c (towards a neighbouring Rh)", "isotope": "35Cl", "quadrupole_coupling_size_MHz": 34.2, "highest_NQR_line_MHz": 17.1}, "Cl4": {"Vzz_1e21_V_per_m2": 23.4, "asymmetry": 0.01, "Vzz_axis": "at right angles to c (towards a neighbouring Sb)", "isotope": "35Cl", "quadrupole_coupling_size_MHz": 46.3, "highest_NQR_line_MHz": 23.2}}}, "structure": {"cell": {"a": 6.865, "c": 9.885}, "sites": [["K", "4i", 0, 0.5, 0.2132], ["Rh", "1a", 0, 0, 0], ["Sb", "1d", 0.5, 0.5, 0.5], ["Cl", "2g", 0, 0, 0.2382], ["Cl", "2h", 0.5, 0.5, 0.2576], ["Cl", "4j", 0.2419, 0.2419, 0], ["Cl", "4k", 0.2545, 0.2545, 0.5]], "relaxed_in": "r²SCAN+rVV10", "starting_structure": "a guess, made by putting other elements into another crystal's structure, and relaxing or resizing it with learned potentials"}, "ground_state": {"method": "r²SCAN+rVV10", "program": "dft", "energy_above_hull_meV_per_atom": 0, "magnetic_order": "none"}, "notes_on_the_results": {"notes": ["By Löwdin's projections, Cl1's p orbital along the axis of Vzz holds 1.63 electrons, and the two across it 1.96 each on average; Cl2's p orbital along the axis of Vzz holds 1.52 electrons, and the two across it 1.94 each on average; Cl4's p orbital along the axis of Vzz holds 1.52 electrons, and the two across it 1.94 each on average. These counts move charge from anions to cations, so they compare only between sites with like neighbours, and to about 0.03 electron. In our tests such counts followed large changes of a gradient, but not always those of about 10%.", "The remaining notes are on the crystal's structure and ground state.", "In r²SCAN+rVV10, a gap as narrow as this crystal's is often half the real one, or less."]}, "run_times": {"this_property": ["r²SCAN+rVV10 single point with electric field gradients (18 atoms, 96 k-points): 23 s on 4 vCPUs (AMD EPYC).", "r²SCAN+rVV10 single point (18 atoms, 96 k-points): 43 s on 4 vCPUs (Intel Xeon).", "Together these used 4.4 vCPU-minutes."]}}